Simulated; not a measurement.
{"formula": "MgIn9Bi2", "space_group": "P4/mmm", "property": "orbital make-up of the electronic states", "method": {"name": "r²SCAN, with Löwdin's projections of the states", "program": "our DFT code", "known_error": "In our tests on 61 crystals, our DFT code and VASP agreed within 0.05 eV on a centre and 1 point on a share nine times in ten, but another choice of orbitals often changes a share by 10 to 60% of itself, and typically moves a centre by 0.1 eV, or by 0.3 for an early metal's d and 0.7 for a metal's p."}, "notes": ["Our DFT code projects the states on free atoms' orbitals, made orthogonal by Löwdin's method, and our own script averages over energy, so counts and shares are approximate.", "A shell's centre is the mean energy of the middle 80% of its filled states, over all its element's atoms, and its marks are the means around their 10% and 90% points. Its count includes its share of the bonds, so a formally empty shell has one too.", "Energies are from the Fermi level, and states are counted down to −17 eV. A shell may have gaps between its marks, so its centre is a mean and needn't be a level. Weight in a distant band can pull a mark far out, and the centre too.", "Densities of states are of both spins, and are converged to about 5%, except beside narrow peaks and in dips. Those at the Fermi level are averaged over about 0.1 eV, so beside a steep edge they take in its tail.", "The rest of the states lies in shells that aren't named, such as most elements' outer s, or in no orbital, as between the atoms. Most metals' empty p shells aren't projected on, so their neighbours' counts and shares take in part of that weight.", "These states are calculated without spin–orbit coupling, which would split Bi 6p and In 5p."], "structure": {"cell": {"a": 4.548, "c": 15.736}, "sites": [["Mg", "1a", 0, 0, 0], ["In", "1c", 0.5, 0.5, 0], ["In", "2e", 0, 0.5, 0.5], ["In", "2h", 0.5, 0.5, 0.3431], ["In", "4i", 0, 0.5, 0.1512], ["Bi", "2g", 0, 0, 0.3119]], "relaxed_in": "r²SCAN", "starting_structure": "a calculated one from the Alexandria database"}, "values": {"filled_shells": {"In 5s": {"electrons_per_atom": 1.4, "centre_eV": -4.65, "lower_mark_eV": -7.9, "upper_mark_eV": -1.0}, "In 5p": {"electrons_per_atom": 1.8, "centre_eV": -3.48, "lower_mark_eV": null, "upper_mark_eV": -0.6}, "Bi 6s": {"electrons_per_atom": 1.8, "centre_eV": -10.65, "lower_mark_eV": -11.8, "upper_mark_eV": -4.4}, "Bi 6p": {"electrons_per_atom": 3.0, "centre_eV": -2.8, "lower_mark_eV": -6.4, "upper_mark_eV": -0.5}}, "states_at_the_fermi_level_per_eV_per_atom": 0.44, "mean_states_per_eV_per_atom_in_ranges_from_the_fermi_level": {"−1.5 to 0 eV": 0.46, "−0.3 to 0 eV": 0.48, "0 to 0.3 eV": 0.45, "0 to 1.5 eV": 0.48}, "shares_at_the_fermi_level_percent": {"In 5p": 50, "In 5s": 21, "Bi 6p": 21, "Bi 6s": 2, "the rest": 6}, "states_at_the_fermi_level_per_eV_per_atom_of_its_element": {"In 5s": 0.13, "In 5p": 0.3, "Bi 6s": 0.047, "Bi 6p": 0.56}}, "ground_state": {"method": "r²SCAN", "program": "our DFT code", "energy_above_hull_meV_per_atom": 96, "magnetic_order": "none"}, "notes_on_the_results": {"notes": ["Part of In 5p lies far down, among the s bands, which pull its lower mark down to −8.6 eV, so that isn't given as a value.", "Within 1.5 eV of the Fermi level the density of states, per eV and atom and averaged over about 0.1 eV, is highest (0.55) at +0.60 eV. Within 1.5 eV of the Fermi level it is lowest (0.40) at −0.45 eV."]}, "run_times": {"this_property": ["Our DFT code, r²SCAN single point with density of states (12 atoms, 192 k-points, 1,125-point k-mesh for the density of states): 25 s on 16 vCPUs (AMD EPYC)."]}}